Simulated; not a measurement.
{"formula": "Sc2MnSi2", "space_group": "P4/mbm", "property": "relaxed structure and formation energy", "method": {"name": "r²SCAN", "program": "dft", "known_error": "On magnetic metals in our tests, it missed measured formation enthalpies by 0.08 eV per atom and volumes by 2% on average. Its competing phases and elements may have used any of our builds. Put on one zero, their energies agreed within 0.13 meV per atom in nine of ten, but about one magnetic run in fifty ended in another state."}, "notes": ["A learned potential took the relaxation's first steps, and DFT finished it. No distortion of lower symmetry was looked for, except any that an order of spins or orbitals brings, so the crystal may be unstable against one.", "The hull is built from a list of measured and predicted phases of these elements, in the same method. Most of those were relaxed by a learned potential and then loosely by DFT, which in a few left the potential's cell as it was.", "In our tests the cohesive energies of 22 transition metals missed by 0.4 eV per atom on average, and a compound carries its elements' errors in proportion.", "The states at the Fermi level are averaged over about 0.1 eV.", "The formation energy is relative to hcp Sc (ferromagnetic in r²SCAN, unlike the real metal; the moments lower that metal by about 40 meV per Sc atom), antiferromagnetic δ-Mn (lower in r²SCAN than its usual form) and diamond Si.", "r²SCAN can give a metal moments that are too large, or that the real one lacks, and can choose the wrong order."], "structure": {"cell": {"a": 6.504, "c": 4.058}, "sites": [["Sc", "4g", 0.1718, 0.6718, 0], ["Mn", "2b", 0, 0, 0.5], ["Si", "4h", 0.3678, 0.8678, 0.5]], "relaxed_in": "r²SCAN", "before_relaxation": {"source": "a calculated one from the Alexandria database", "space_group": "P4/mbm", "cell": {"a": 6.422, "c": 4.056}, "sites": [["Sc", "4g", 0.1718, 0.6718, 0], ["Mn", "2b", 0, 0, 0.5], ["Si", "4h", 0.3646, 0.8646, 0.5]]}}, "values": {"formation_energy_eV_per_atom": -0.734, "energy_above_hull_meV_per_atom": 21, "cohesive_energy_eV_per_atom": 4.86, "band_gap_eV": 0.0, "states_at_fermi_level_per_eV_per_atom": 0.42, "unenhanced_sommerfeld_coefficient_mJ_per_K2_per_mol_of_atoms": 0.99, "density_g_per_cm3": 3.89, "volume_Å3_per_atom": 17.17, "magnetic_order": "antiferromagnetic", "kind_of_order_is_decided_in_this_method": true, "net_moment_μB_per_formula_unit": 0.0, "dimensions_of_bonding": 3, "is_polar": false, "nearest_neighbours_Å": {"Si–Si": 2.43, "Mn–Si": 2.54, "Sc–Si": 2.71}, "neighbours": {"Sc": "6 Si (2 at 2.71 and 4 at 2.84 Å), 4 Mn at 3.15 Å and 5 Sc (1 at 3.16 and 4 at 3.41 Å)", "Mn": "4 Si at 2.54 Å and 8 Sc at 3.15 Å [cuboctahedron]", "Si": "1 Si at 2.43 Å, 2 Mn at 2.54 Å and 6 Sc (2 at 2.71 and 4 at 2.84 Å)"}, "lowest_mixture_of_other_formulas": [{"formula": "ScMnSi", "space_group": "Pnma", "share_of_atoms": 0.6, "formation_energy_eV_per_atom": -0.679, "structure_is_by_analogy": true}, {"formula": "ScSi", "space_group": "Cmcm", "share_of_atoms": 0.4, "formation_energy_eV_per_atom": -0.87, "structure_is_from": "the Materials Project"}], "energy_above_that_mixture_meV_per_atom": 21}, "notes_on_the_results": {"notes": ["Another structure of this formula, one built by analogy with a form of Sc₂FeSi₂, in space group C2/m, lies 20 meV per atom below the crystal. That structure has a formation energy of −0.754 eV per atom and 17.2 Å³ per atom, and is listed with 10 atoms in its primitive cell. On its own mesh of k-points, that structure's gap is zero in r²SCAN."]}, "run_times": {"relaxation_and_ground_state": ["The learned potential PET-OMat, first guess at the structure, which DFT may not use (10 atoms): 8 s on 4 vCPUs (Intel Xeon).", "r²SCAN single point, 7 runs (spin-polarised): from 13 s (10 atoms, 54 k-points) to 47 s (10 atoms, 504 k-points) on 4 vCPUs (Intel Xeon), summing to 2.8 min.", "r²SCAN single point, 6 runs (spin-polarised): from 9 s (20 atoms, 96 k-points, light settings) to 42 s (20 atoms, 252 k-points) on 16 vCPUs (Intel Xeon), summing to 2.3 min.", "r²SCAN relaxation, 3 runs (spin-polarised): from 18 s (10 atoms, 216 k-points, 6 steps) to 43 s (20 atoms, 108 k-points, 6 steps) on 16 vCPUs (Intel Xeon), summing to 83 s.", "r²SCAN single point with band energies (10 atoms, 504 k-points, bands at 176 k-points, spin-polarised): 27 s on 16 vCPUs (Intel Xeon).", "Together these used 78 vCPU-minutes."]}}